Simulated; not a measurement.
{"formula": "Mg2CuAu4Sn", "space_group": "R-3m", "property": "electric field gradients and quadrupole couplings", "method": {"name": "r²SCAN", "program": "dft", "known_error": "These runs use's own PAW data, which differ from the ground state's."}, "notes": ["The gradients are for atoms at rest. Vzz is the tensor's principal value of largest size. A coupling is the size of eQVzz/h, for the isotope's tabulated quadrupole moment Q (Stone, IAEA, INDC(NDS)-0833, 2021). A site's number counts its element's sites in the structure's order.", "Spin–orbit coupling is left out, which can move the gradients at and beside Au and Sn. In our tests it moved some heavy elements' by next to nothing, and Bi's in Bi₂Se₃ by over half."], "caution": "Some of these results are doubtful; see the notes after them.", "values": {"sites": {"Mg": {"Vzz_1e21_V_per_m2": 0.54, "asymmetry": 0.0, "isotope": "25Mg", "quadrupole_coupling_size_MHz": 2.58, "highest_NQR_line_MHz": 0.774}, "Cu": {"Vzz_1e21_V_per_m2": -0.73, "asymmetry": 0.0, "isotope": "63Cu", "quadrupole_coupling_size_MHz": 3.9, "highest_NQR_line_MHz": 1.95}, "Au1": {"Vzz_1e21_V_per_m2": -3.09, "asymmetry": 0.0, "Vzz_axis": "along c (towards a neighbouring Cu)", "isotope": "197Au", "quadrupole_coupling_size_MHz": 40.9, "highest_NQR_line_MHz": 20.4}, "Au2": {"Vzz_1e21_V_per_m2": 7.81, "asymmetry": 0.0, "Vzz_axis": "along c (towards a neighbouring Mg)", "isotope": "197Au", "quadrupole_coupling_size_MHz": 103, "highest_NQR_line_MHz": 51.6}, "Sn": {"Vzz_1e21_V_per_m2": 5.24, "asymmetry": 0.0}}}, "structure": {"cell": {"a": 4.572, "c": 23.277}, "sites": [["Mg", "6c", 0, 0, 0.2531], ["Cu", "3a", 0, 0, 0], ["Au", "6c", 0, 0, 0.1155], ["Au", "6c", 0, 0, 0.3687], ["Sn", "3b", 0, 0, 0.5]], "relaxed_in": "r²SCAN", "starting_structure": "a calculated one from the Alexandria database"}, "ground_state": {"method": "r²SCAN", "program": "dft", "energy_above_hull_meV_per_atom": 68, "magnetic_order": "none"}, "notes_on_the_results": {"notes": ["At Au1, a coarser mesh of k-points changes the gradient by 6%.", "By Löwdin's projections in the DFT code, Au1's d orbitals hold 9.76 electrons, and dxy + dx²−y² − (dxz + dyz)/2 − dz² is −0.02, with z along the axis of Vzz; Au2's d orbitals hold 9.80 electrons, and dxy + dx²−y² − (dxz + dyz)/2 − dz² is +0.02, with z along the axis of Vzz. These counts move charge from anions to cations, so they compare only between sites with like neighbours, and to about 0.03 electron. A positive imbalance makes Vzz more positive, but uneven p orbitals, which aren't counted, often outweigh it.", "The gradient at Au1 and Au2 is less sure than the known error says. Those of linear gold(I) were 11 to 38% too small, and those of square-planar gold(III) up to 1.9 mm/s off, most of all where the measured one is near zero.", "At Mg, Cu and Sn, a coarser mesh of k-points may change the gradient by up to a quarter, or by 0.04 × 10²¹ V/m² where it is small."]}, "run_times": {"this_property": ["r²SCAN single point with electric field gradients (8 atoms, 2,916 k-points): 62 s on 4 vCPUs (Intel Xeon).", "r²SCAN single point with electric field gradients on a coarser k-mesh as a check (8 atoms, 1,372 k-points): 72 s on 4 vCPUs (Intel Xeon).", "r²SCAN single point (8 atoms, 784 k-points): 25 s on 4 vCPUs (AMD EPYC).", "Together these used 11 vCPU-minutes."]}}